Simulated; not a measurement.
{"film": "amorphous Ga–Zn oxide (Ga:Zn = 1:1)", "defect": "one H in an oxygen vacancy", "method": "Plane-wave PAW DFT in VASP 6.6.1, with the potentials In_d, Ga_d_GW, Zn, O and H, at 450 eV, in a periodic amorphous cell of about 72 metal atoms, made self-consistent at the one k-point (¼, ¼, ¼). Each run begins with a rough one in PBEsol, which in a charged cell gives a BRMIX warning, as it starts from neutral atoms. Every run is a single point at a structure that r²SCAN relaxed in our DFT code, in a cell that a learned potential had quenched. A defect's structure is a minimum from a search about one site. It needn't be the lowest there, nor its charge the stable one. The cell has one defect for about 100 O, and a uniform background cancels any charge. Its O are matched to the perfect film's by the least movement, which also names any vacant site, and a distance from the defect is from the nearest of that site and its H. r²SCAN and LAK are meta-GGAs, and HSE06 is a screened hybrid. A quadrupole coupling, as NMR sees it, is C_Q = eQV_zz/h, where V_zz is the largest principal value in size of the electric field gradient at the nucleus, with the atoms at rest and no spin. η is that tensor's asymmetry, from 0 to 1, and near 1 the sign of C_Q means little. Q is 2.85783 for ²H, −25.58 for ¹⁷O, 772 for ¹¹⁵In, 107 for ⁷¹Ga and 122 for ⁶⁷Zn, in mb (Pyykkö, Mol. Phys. 116, 1328, 2018), the last good to 8%. The cores are frozen, so their polarisation is left out. The atoms described are any H, any hydroxyl's O, the nearest metal to any H on metal and, where electrons are trapped, the nearby metal or pair of metals whose spheres gain most s electrons in r²SCAN. Beside an H, those must also match the metals that hold the electrons in our DFT code. If that leaves no O or no metal, the most changed one is added, which is that within 4 Å whose 1s level the defect moves most, up or down. In, Ga and Zn count as bonded to O within 2.65, 2.35 and 2.5 Å, and to H within 2.45, 2.2 and 2.25, and H to O within 1.3.", "film's_making": "The film is modelled by 8 cubic, periodic and stoichiometric cells of 162 atoms, with no surface and no hydrogen of their own. A learned potential cooled each from a melt, at 10 K/ps from 1,900 to 700 K, at no pressure. r²SCAN relaxed the cells to zero pressure, though a cube keeps a shear stress of about 1 GPa, and aged them: it put a vacancy (neutral, and +2) or a proton at each O, or a hydride beside each metal atom, relaxed, undid that and relaxed again, and kept any form that was over 0.04 eV lower with no O–O or metal–metal bond. A wider search can still find lower ones. A sputtered or ALD film isn't made so, and its structure may differ.", "known_errors": "Against PySCF's r²SCAN with all electrons in 11 small molecules, the gradients at In, Ga and Zn were on average 10 to 12% too small with the usual potentials, and 2 to 4% with semicore ones, which free the next s and p shells. With either they were about 4% too small at O, and 3% too large at H. In four cells of amorphous InGaZnO₄, semicore potentials raised In's by 10%, Ga's by 9% and Zn's by 4%. No value here is corrected for that. In five defects' cells with the usual potentials, a cutoff of 600 eV or four k-points moved an element's in r²SCAN by under 1% on average. No larger cell was tried, and no second code has repeated a film.", "lab_check": "Against seven measured couplings of Zn, Ga and O in crystalline oxides and hydroxides, r²SCAN's median miss was 20%, which misses our bar of 15%, LAK's 20% and HSE06's 18%. r²SCAN's were 20 to 26% too small at three Ga, 43% at the one Zn, and up to 17% too large at three O. With semicore potentials, which we tried afterwards, its median miss was 18%. We found none at In or H, or in a film.", "series": "Quadrupole couplings: single H atoms in oxygen vacancies in amorphous Ga–Zn oxide (Ga:Zn = 1:1)", "cell": {"name": "cell 4, site 72", "atoms_with_no_defect": "Ga36 Zn36 O90", "side_Å": 12.64, "film's_density_g/cm³": 5.17}, "charge": "−1", "hydrogen_is": "H on metal", "metals_about_the_vacant_site_in_the_perfect_film": "Ga2Zn", "atoms_within_4_Å_of_the_defect_or_described_below,_by_their_numbers_in_this_cell,_xyz_in_Å": "the vacant site: 0.26 -0.04 0.04; H 161: 0.00 0.00 0.00; Ga 13: -1.41 0.69 -0.52; Zn 39: 1.29 1.18 -0.57; Zn 62: -0.96 -1.01 1.97; O 120: 0.07 1.32 -2.09; O 124: 2.46 0.64 0.97; O 98: -2.20 0.27 1.13; O 142: 2.11 -2.24 0.65; O 110: 0.80 -0.79 2.86; Zn 42: 0.59 -3.06 -0.04; O 130: -2.58 0.06 -1.74; O 73: -1.65 2.58 -0.63; Ga 19: 2.48 -1.04 2.02; O 128: 1.31 3.11 0.11; O 138: -0.71 -2.92 1.45; Zn 68: 2.02 2.42 1.84; O 106: 3.10 1.57 -1.47; Ga 1: 0.00 0.41 -3.64; Ga 15: 4.00 0.62 -0.12; O 145: 0.68 2.08 3.23; Ga 0: -0.65 3.16 -2.17; O 159: -0.11 -3.56 -1.70; Zn 63: 4.53 -0.84 3.34", "about_this_form": ["Its H is bonded as at charge +1, and metals nearby trap the two further electrons. Except in Ga-rich films with no In, such forms nearly always lie over their site's form at +1 in HSE06, even with the Fermi level at the conduction edge.", "The film doesn't go back once this defect is undone, so its changes include a lasting rearrangement."], "nuclei": [{"nucleus": "²H of atom 161", "is": "an H on metal", "neighbours_(and_how_many_O_each_metal_has)": "Ga at 1.66 Å (4 O), Zn at 1.84 Å (4 O); nearest O at 2.47 and 2.49 Å", "C_Q_MHz": {"r²SCAN": 0.044, "LAK": 0.046, "HSE06": 0.044}, "η": {"r²SCAN": 0.82, "LAK": 0.82, "HSE06": 0.85}}, {"nucleus": "¹⁷O of atom 130", "is": "the most changed O within 4 Å", "neighbours_(and_how_many_O_each_metal_has)": "Ga at 1.81 Å (4 O), Zn at 1.93 Å (4 O), Zn at 1.98 Å (5 O)", "from_the_defect_Å": 3.11, "in_the_perfect_film": "Ga at 1.89 Å (4 O), Ga at 1.90 Å (4 O), Zn at 2.14 Å (4 O), Zn at 2.28 Å (5 O)", "moved_from_there_Å": 0.38, "in_the_perfect_film_in_r²SCAN": {"C_Q_MHz": 3.0, "η": 0.92}, "C_Q_MHz": {"r²SCAN": 4.19, "LAK": 3.88, "HSE06": 4.37}, "η": {"r²SCAN": 0.45, "LAK": 0.49, "HSE06": 0.45}}, {"nucleus": "⁷¹Ga of atom 13", "is": "the nearest metal to an H on metal", "neighbours": "O at 1.81, 1.88, 1.90 and 2.25 Å; H at 1.66 Å; nearest metal Zn at 2.75 Å", "from_the_defect_Å": 1.66, "in_the_perfect_film": "O at 1.84, 1.85, 1.85 and 1.89 Å; nearest metal Zn at 2.84 Å", "moved_from_there_Å": 0.11, "in_the_perfect_film_in_r²SCAN": {"C_Q_MHz": -10.2, "η": 0.08}, "C_Q_MHz": {"r²SCAN": -17.8, "LAK": -17.9, "HSE06": -18.5}, "η": {"r²SCAN": 0.13, "LAK": 0.13, "HSE06": 0.13}}, {"nucleus": "⁷¹Ga of atom 19", "is": "a metal with a share of the trapped electrons", "neighbours": "O at 1.86, 1.90 and 1.98 Å; nearest metal Zn at 2.44 Å", "from_the_defect_Å": 3.14, "in_the_perfect_film": "O at 1.78, 1.83, 1.84 and 1.89 Å; nearest metal Zn at 2.81 Å", "moved_from_there_Å": 1.28, "s_electrons_gained_in_r²SCAN": 0.11, "in_the_perfect_film_in_r²SCAN": {"C_Q_MHz": 18.0, "η": 0.93}, "C_Q_MHz": {"r²SCAN": -27.0, "LAK": -28.2, "HSE06": -28.4}, "η": {"r²SCAN": 0.66, "LAK": 0.64, "HSE06": 0.66}}, {"nucleus": "⁶⁷Zn of atom 63", "is": "a metal with a share of the trapped electrons", "neighbours": "O at 2.00, 2.09 and 2.17 Å; nearest metal Ga at 2.44 Å", "from_the_defect_Å": 5.45, "in_the_perfect_film": "O at 1.90, 1.92, 2.09 and 2.18 Å; nearest metal Zn at 2.75 Å", "moved_from_there_Å": 0.45, "s_electrons_gained_in_r²SCAN": 0.08, "in_the_perfect_film_in_r²SCAN": {"C_Q_MHz": -33.5, "η": 0.4}, "C_Q_MHz": {"r²SCAN": -21.1, "LAK": -22.0, "HSE06": -22.4}, "η": {"r²SCAN": 0.31, "LAK": 0.29, "HSE06": 0.29}}], "other_atoms_within_4_Å": {"columns": "the atom (and its neighbours), its distance from the defect in Å, C_Q in MHz in the perfect film in r²SCAN, the same here in r²SCAN, LAK and HSE06, and η here in r²SCAN", "rows": ["Zn 39 (4 O and 1 H, was 4 O) 1.71 -19.8 -21.4 -21.8 -22.0 0.90", "Zn 62 (4 O) 2.42 19.2 -15.0 -15.3 -15.6 0.85", "O 120 (Ga3Zn, was Ga2Zn) 2.47 -4.47 -3.63 -3.44 -3.76 0.93", "O 124 (Ga2Zn2, was Ga2Zn) 2.49 3.71 1.77 1.66 1.86 0.41", "O 98 (Ga2Zn) 2.49 4.62 4.52 4.16 4.73 0.61", "O 142 (GaZn2) 2.93 3.80 4.34 -3.92 4.55 0.94", "O 110 (Ga2Zn) 2.97 3.91 4.75 4.41 4.91 0.27", "Zn 42 (3 O, was 4 O) 3.03 -34.3 47.4 48.3 48.3 0.63", "O 73 (Ga3) 3.12 5.08 4.74 4.48 4.86 0.27", "O 128 (GaZn3) 3.32 3.71 3.31 3.06 3.45 0.83", "O 138 (GaZn3) 3.34 1.70 -0.79 0.77 -0.90 0.99", "Zn 68 (4 O) 3.53 15.6 17.5 17.6 17.9 0.88", "O 106 (Ga2Zn2) 3.59 2.75 2.70 2.42 2.87 0.40", "Ga 1 (4 O) 3.66 19.1 -19.6 -19.7 -20.6 0.91", "Ga 15 (4 O) 3.79 -18.6 -18.2 18.2 -19.0 1.00", "O 145 (Ga2Zn) 3.86 5.80 6.07 5.69 6.27 0.59", "Ga 0 (5 O) 3.89 -17.2 20.0 20.3 21.0 0.87", "O 159 (GaZn2) 3.94 5.11 4.77 4.31 4.96 0.54"]}, "run_times": ["r²SCAN ground state, with core levels and field gradients, in VASP, 2 runs (162 atoms): 352 to 656 s each on 16 vCPUs (AMD EPYC, Intel Xeon).", "LAK ground state, with core levels and field gradients, in VASP (162 atoms): 585 s on 16 vCPUs (AMD EPYC).", "HSE06 ground state, with core levels and field gradients, in VASP (162 atoms): 4,643 s on 16 vCPUs (AMD EPYC)."]}